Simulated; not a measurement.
{"formula": "NiRhO2", "space_group": "R-3m", "property": "magnetic ordering temperature, exchange couplings and magnons", "method": {"name": "r²SCAN linear response, with a classical Monte Carlo", "program": "The DFT code and UppASD 6.0.2"}, "notes": ["The spins are turned slightly, with all the electrons free to relax, and the energy is mapped on E = −Σ J e·e over pairs of unit vectors, so a positive J favours parallel spins.", "The response leaves out the U with which the crystal was relaxed.", "The Curie–Weiss temperature is much rougher than an ordering temperature, and can have the wrong sign where couplings compete.", "A coupling's neighbours are the number of such pairs that an atom of its first site has, on average.", "The remaining notes are on the crystal's structure and ground state.", "r²SCAN+U can choose the wrong magnetic order, or give one to a crystal that really has none."], "caution": "Some of these results are doubtful; see the notes after them.", "values": {"curie_temperature_K": 609, "mean_field_temperature_K": 821, "curie_weiss_temperature_K": -332, "model_keeps_the_order": true, "magnon_bandwidth_meV": 592, "mean_spins_with_what_they_induce_μB": {"Ni": 1.22, "Rh": 0.99}, "chief_couplings": [{"pair": "Ni–Ni", "distance_Å": 2.88, "neighbours": 6, "spins": "parallel", "J_meV": 0.6}, {"pair": "Ni–Ni", "distance_Å": 6.18, "neighbours": 6, "spins": "parallel", "J_meV": 2.9}, {"pair": "Ni–Ni", "distance_Å": 6.82, "neighbours": 6, "spins": "parallel", "J_meV": 1.9}, {"pair": "Rh–Rh", "distance_Å": 2.88, "neighbours": 6, "spins": "parallel", "J_meV": 14.2}, {"pair": "Rh–Rh", "distance_Å": 4.99, "neighbours": 6, "spins": "parallel", "J_meV": 3.3}, {"pair": "Ni–Rh", "distance_Å": 3.41, "neighbours": 6, "spins": "opposed", "J_meV": -27.3}, {"pair": "Ni–Rh", "distance_Å": 4.47, "neighbours": 6, "spins": "opposed", "J_meV": 1.8}, {"pair": "Ni–Rh", "distance_Å": 5.32, "neighbours": 12, "spins": "opposed", "J_meV": 1.1}]}, "structure": {"cell": {"a": 2.883, "c": 17.864}, "sites": [["Ni", "3a", 0, 0, 0], ["Rh", "3b", 0, 0, 0.5], ["O", "6c", 0, 0, 0.3935]], "relaxed_in": "r²SCAN+U (U = 2.4 eV on Ni)", "starting_structure": "a calculated one from the Alexandria database"}, "ground_state": {"method": "r²SCAN+U", "program": "dft", "energy_above_hull_meV_per_atom": 135, "magnetic_order": "ferrimagnetic"}, "notes_on_the_results": {"notes": ["An oxide or a halide without a gap is often a false metal, whose couplings can be far from the real crystal's.", "In this calculation it is a metal.", "All of one atom's couplings add up to: Ni +174, Rh +242 meV. In such a sum each counts as positive where it favours this order. The model fades them out between 12 and 24 Å, and each sum is of the faded ones, though the chief couplings are given whole. In the model, parallel spins lie 145 meV per spin above this order, with the structure held.", "In the model this order is stable against every small turn, so no spiral, canting or other order lies lower.", "Pairs with the small moments of Rh carry 92% of the couplings. Such moments change their size as they turn, which the model leaves out, so the temperatures are rough. In a ferrimagnet the Curie–Weiss temperature describes only the susceptibility far above the transition, and says little about the transition itself.", "The magnons are from linear spin-wave theory without anisotropy, and the long waves' energy doesn't go as the square of their wavevector, so no stiffness is given for them. The higher magnons would be broadened by the electrons' spin flips.", "The response is on a k-mesh of 2,646 points, with a smearing of 0.1 eV.", "A metal's distant couplings converge slowly. In our test on 142 metals of up to 16 atoms, by the force theorem, a k-mesh 1.5 times as fine, with the couplings faded out by 36 Å, changed the mean-field temperature by a median 1%. It changed those stiffnesses and magnon speeds that we would give as values by a median 3%, and one in ten by over 14%, and it reversed the order's stability against small turns in 9 of the metals.", "The remaining notes are on the crystal's structure and ground state.", "The crystal comes out as a metal with its U, which suits insulators: a U favours moments, and an order of charges or orbitals that would open a gap can be missed.", "The ground state leaves out spin–orbit coupling, which is strong on Rh, and can change or remove the moments, and with them the order and any gap."]}, "run_times": {"this_property": ["r²SCAN single point (4 atoms, 432 k-points, spin-polarised, light settings): 6 s on 4 vCPUs (AMD EPYC).", "r²SCAN single point with exchange couplings (4 atoms, 2,646 k-points, spin-polarised): 14 min on 4 vCPUs (Intel Xeon).", "UppASD, classical Heisenberg Monte Carlo temperature scan with the model's ground state and spin waves (2 spins and 2,662 couplings per cell, supercells of some thousands of spins): 6.8 min on 4 vCPUs (Intel Xeon).", "Together these used 83 vCPU-minutes."]}}